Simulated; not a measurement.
{"formula": "H4B2O4", "space_group": "P2_1/c", "property": "relaxed structure and ground state", "method": {"name": "r²SCAN", "program": "ABINIT 10.8.3", "in_general": "The crystal is relaxed with density functional theory in ABINIT, a plane-wave PAW code, using r²SCAN, a meta-GGA functional, with spin. DFT starts from a learned potential's guess (PET-MAD or PET-OMat) where that lies near the starting structure, and from the starting structure too where the guess goes far. A few collinear magnetic orders are tried wherever a moment survives, and the relaxation keeps the starting symmetry unless such an order lowers it. All this is at 0 K, for perfectly ordered crystals, without zero-point energy, spin–orbit coupling, a Hubbard U or long-range dispersion forces. ABINIT's PAW files are the JTH set, which was made with PBE.", "caveats": ["With this program's PAW files, the formation energies of some oxides, nitrides and fluorides lay 0.04 to 0.07 eV per atom from another program's in tests."]}, "notes": ["Its formula, as written here, counts as 2 formula units."], "values": {"volume_Å3_per_atom": 8.93, "density_g_per_cm3": 1.67, "formation_energy_eV_per_atom": -1.412, "band_gap_eV": 5.22, "least_direct_gap_eV": 5.22, "magnetic_order": "none"}, "structure": {"cell": {"a": 7.385, "b": 7.637, "c": 7.059, "beta": 116.22}, "sites": [["H", "4e", 0.0653, 0.2011, 0.0623], ["H", "4e", 0.2021, 0.5647, 0.7001], ["H", "4e", 0.3363, 0.6195, 0.3436], ["H", "4e", 0.3783, 0.1606, 0.8841], ["B", "4e", 0.0805, 0.5766, 0.0841], ["B", "4e", 0.4233, 0.0822, 0.4241], ["O", "4e", 0.0545, 0.7458, 0.5591], ["O", "4e", 0.245, 0.0559, 0.2469], ["O", "4e", 0.2513, 0.5228, 0.256], ["O", "4e", 0.476, 0.2469, 0.9792]], "relaxed_in": "r²SCAN", "starting_structure": "a measured one from the Crystallography Open Database", "before_relaxation": {"space_group": "P2_1/c", "cell": {"a": 7.409, "b": 7.666, "c": 7.042, "beta": 116.04}, "sites": [["H", "4e", 0.048, 0.211, 0.042], ["H", "4e", 0.208, 0.546, 0.708], ["H", "4e", 0.328, 0.605, 0.334], ["H", "4e", 0.392, 0.176, 0.901], ["B", "4e", 0.08, 0.5763, 0.0839], ["B", "4e", 0.4235, 0.0816, 0.4243], ["O", "4e", 0.0537, 0.7468, 0.5591], ["O", "4e", 0.2462, 0.0551, 0.2479], ["O", "4e", 0.2498, 0.5226, 0.2543], ["O", "4e", 0.4758, 0.2485, 0.9797]]}}, "measured": ["Measured at an unlisted temperature: a = 7.409 Å, b = 7.666 Å, c = 7.042 Å and β = 116.04° (Baber et al., New Journal of Chemistry, 2003; COD 7050579). The relaxed volume is 0.6% smaller. In the measured cell, the relaxed fractional coordinates put every atom but H within 0.02 Å of its measured place, and every H within 0.17 Å. A measured place of H is often rough, above all where it was found with X-rays, which hardly see H and put it too near the atom that it is bonded to."], "notes_on_the_results": {"notes": ["Relaxed H₄B₂O₄ (its formula unit is taken as H₂BO₂): space group P2_1/c, 40 atoms in the primitive cell, 8.93 Å³ per atom, 1.67 g/cm³", "Neighbours: H1 and H2 have 1 O at 0.98 Å, and face 1 O at 1.77 to 1.78 Å (O–H···O 162°). H3 and H4 have 1 O at 0.99 Å, and face 1 O at 1.70 to 1.71 Å (O–H···O 166 to 167°). B1 and B2 have 2 O at 1.37 Å (116° apart) and 1 B at 1.71 to 1.72 Å. O1, O2, O3 and O4 have 1 H at 0.98 to 0.99 Å and 1 B at 1.37 Å.", "The strongest bonds, judged by their lengths, form separate H₄B₂O₄ groups, and the shortest contact between those is H–O at 1.70 Å. Between atoms other than H it is O–O at 2.68 Å.", "DFT ends in this structure both from the starting structure and from a learned potential's guess.", "Formation energy: −1.412 eV per atom, from H₂ molecules, α-rhombohedral B (space group R-3m) and O₂ molecules.", "Magnetism: no moments survive from a start with parallel spins.", "Band gap (r²SCAN): 5.22 eV, direct, at Γ. The valence bands are as high at a point near k = (0.07, 0, −0.27), to within 0.01 eV. Here k is in the reciprocal axes of the conventional cell."]}, "run_times": {"this_calculation": ["The learned potential PET-MAD, first guess at the structure, which DFT may not use (40 atoms): 18 s on 4 vCPUs (AMD EPYC).", "ABINIT, r²SCAN single point, 2 runs (40 atoms, 16 k-points, spin-polarised, light settings): 5.6 min each on 16 vCPUs (AMD EPYC).", "The learned potential PET-OMat, finite-difference Hessian to precondition DFT's relaxation, 3 runs (40 atoms): 13 to 24 s each on 4 vCPUs, summing to 61 s.", "ABINIT, r²SCAN relaxation, 3 runs (40 atoms): from 22 min (60 k-points, 3 steps) to 57 min (8 k-points, 10 steps) on 16 vCPUs (AMD EPYC), summing to 2.0 h.", "ABINIT, r²SCAN single point with band energies (40 atoms, 36 k-points, bands at 91 k-points): 8.6 min on 16 vCPUs (AMD EPYC).", "Together these used 38 vCPU-hours."]}}